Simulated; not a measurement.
{"formula": "Ba3Se2S", "space_group": "C2/c", "property": "lattice thermal conductivity", "of": {"temperature_K": 300}, "method": {"name": "the phonons' Boltzmann equation with three-phonon, four-phonon and isotope scattering, and wave-like tunnelling between branches, on forces from r²SCAN+rVV10", "program": "The DFT code, phono3py 4.13 and FourPhonon 1.3, with our own scripts for the force constants", "known_error": "In our test of r²SCAN near 300 K on 44 crystals that are bonded in three dimensions, it lay typically 13% above single crystals' measured values and 50% above polycrystals', and one in ten was off by a factor of 2."}, "notes": ["Se and S are ordered here on sites with like surroundings, over which a real sample may mix them at random. The conductivity is the ordered model's. Scattering by disorder is left out, so the disordered alloy's may be several times lower, above all where it mixes unlike masses.", "The conductivity is a mean over directions, for the perfect lattice as it is at 0 K, whether or not that survives to this temperature.", "The force constants were fitted to the forces in 118 randomly displaced supercells, with Born charges found by perturbation theory with r²SCAN.", "The strongest bonds set the cubic forces' share, which says little of a loosely held atom.", "The carriers' medians are weighted by the heat that each mode carries, and that of the free path needn't be the product of the other two. These medians follow whichever modes still carry the heat, so more scattering can raise them.", "Branches are counted from the lowest at each wavevector.", "The phonons' mesh has 810 wavevectors, and a listed mode's share of the heat is that of all its equivalent wavevectors together. The modes nearest Γ also stand for the longer waves that the mesh misses, so their shares, and those of the lowest frequencies, depend on the mesh.", "Tunnelling between branches is in the conductivity, and is left out of the shares of the heat and of the medians.", "This cell is nearly made up of copies of a smaller one, whose branches it folds together, so tunnelling's share isn't settled. In our test, on structures that a learned potential relaxed and with its forces, practically pure MgO, Si and AlN in cells of 16 to 64 atoms got 11 to 25% less conductivity than in their own cells, and up to 22% of it counted as tunnelling, against under 1%.", "An element's sites are numbered in the order in which the structure lists them.", "Wavevectors q are in the reciprocal axes of the conventional cell. After ≡ comes the shortest equivalent one.", "The remaining notes are on the crystal's structure and ground state.", "The gap in r²SCAN+rVV10 is typically 20 to 30% too narrow, by our tests."], "values": {"conductivity_W_per_m_K": 4.8, "conductivity_by_axis_W_per_m_K": {"a": 5.0, "b": 4.5, "c": 5.1}, "principal_conductivities_W_per_m_K": [4.5, 4.8, 5.2], "isotopically_pure_conductivity_W_per_m_K": 4.9, "conductivity_in_100_nm_grains_W_per_m_K": 3.0, "conductivity_by_axis_within_one_100_nm_grain_W_per_m_K": {"a": 3.1, "b": 2.8, "c": 3.2}, "frequency_below_which_heat_is_carried_in_100_nm_grains_cm-1": {"50%": 54, "90%": 94}, "percent_of_heat_by_the_lowest_three_branches_in_100_nm_grains": 56, "lattice_thermal_diffusivity_mm2_per_s": 4.2, "isochoric_heat_capacity_MJ_per_m3_K": 1.16, "heat_carriers": {"median_free_path_nm": 42, "median_speed_km_per_s": 1.8, "median_lifetime_ps": 20, "percent_of_heat_capacity_that_carries_half_the_heat": 2.3}, "frequency_below_which_heat_is_carried_cm-1": {"50%": 42, "90%": 85}, "percent_of_heat_by_frequency_cm-1": {"0 to 10": 2, "10 to 20": 19, "20 to 30": 13, "30 to 40": 13, "40 to 50": 13, "50 to 60": 13, "60 to 70": 9, "70 to 80": 6, "80 to 90": 4, "90 to 100": 4, "over 100": 4}, "percent_of_heat_by_branch": {"1": 35, "2": 17, "3": 18, "4": 3, "5": 3, "6": 3, "7 to 36": 21}, "modes_that_carry_the_most_heat": [{"branch": 3, "at": "q = (0, 0, 1/9)", "equivalent_wavevectors": 2, "frequency_cm-1": 18, "speed_km_per_s": 3.7, "lifetime_ps": 190, "percent_of_heat": 2.5}, {"branch": 3, "at": "q = (1/9, 0, 0)", "equivalent_wavevectors": 2, "frequency_cm-1": 18, "speed_km_per_s": 3.6, "lifetime_ps": 190, "percent_of_heat": 2.4}, {"branch": 1, "at": "q = (0, 1/5, 0)", "equivalent_wavevectors": 2, "frequency_cm-1": 9, "speed_km_per_s": 1.9, "lifetime_ps": 590, "percent_of_heat": 2.0}, {"branch": 2, "at": "q = (1/9, 0, −1/9)", "equivalent_wavevectors": 2, "frequency_cm-1": 11, "speed_km_per_s": 1.8, "lifetime_ps": 480, "percent_of_heat": 1.6}, {"branch": 1, "at": "q = (1/9, 1/5, 0)", "equivalent_wavevectors": 4, "frequency_cm-1": 13, "speed_km_per_s": 1.9, "lifetime_ps": 240, "percent_of_heat": 1.6}, {"branch": 1, "at": "q = (0, 1/5, 1/9)", "equivalent_wavevectors": 4, "frequency_cm-1": 13, "speed_km_per_s": 1.9, "lifetime_ps": 250, "percent_of_heat": 1.5}, {"branch": 1, "at": "q = (1/9, 0, −1/9)", "equivalent_wavevectors": 2, "frequency_cm-1": 10, "speed_km_per_s": 1.8, "lifetime_ps": 470, "percent_of_heat": 1.5}, {"branch": 1, "at": "q = (1/9, 1/5, 1/9)", "equivalent_wavevectors": 4, "frequency_cm-1": 17, "speed_km_per_s": 1.8, "lifetime_ps": 270, "percent_of_heat": 1.2}], "heat_capacity_weighted_anharmonic_linewidth_percent_of_frequency": 1.6, "cubic_forces_at_classical_thermal_displacements_percent_of_harmonic": 18, "four_phonon_percent_of_heat_carrying_phonons_scattering": 9, "tunnelling_percent_of_conductivity": null}, "structure": {"cell": {"a": 8.008, "b": 13.87, "c": 8.002, "beta": 109.45}, "sites": [["Ba", "4c", 0.25, 0.25, 0], ["Ba", "8f", 0.2422, 0.0808, 0.5011], ["Se", "4e", 0, 0.2512, 0.25], ["Se", "4e", 0, 0.5832, 0.25], ["S", "4e", 0, 0.916, 0.25]], "relaxed_in": "r²SCAN+rVV10", "starting_structure": "a calculated one from the Alexandria database"}, "ground_state": {"method": "r²SCAN+rVV10", "program": "dft", "energy_above_hull_meV_per_atom": 6, "magnetic_order": "none"}, "notes_on_the_results": {"notes": ["The direction of the lowest principal value lies along b.", "The conductivity would be 10% higher without four-phonon scattering, and 1% lower in the relaxation-time approximation.", "Our own correction for the longest sound waves, which phono3py's mesh samples poorly, gives 8% of the conductivity.", "The grains' walls are taken to scatter every phonon. The conductivity in grains includes 0.22 W/(m K) of tunnelling, which was calculated again with the walls' scattering added to the modes' widths. The values by axis within one grain include tunnelling.", "Tunnelling isn't calculated again for the mean values without four-phonon scattering and with one isotope of each element, but is held at 0.22 W/(m K).", "By the fitted force constants, the lowest optical mode at Γ is 67 cm⁻¹, with 95% of its kinetic energy on Ba (65% on Ba1 and 31% on Ba2); and the lowest mode of the waves that double the cell, at the zone-boundary point q = (1, 0, 0) ≡ (0, 1, 0), is 43 cm⁻¹, with 67% of its kinetic energy on Ba (46% on Ba1 and 20% on Ba2) and 31% on Se (25% on Se1). A mode can be low because its atoms are heavy, so these shares needn't show which atom is held most loosely.", "A separate calculation of its harmonic spectrum, by frozen waves, found no imaginary mode at its own wavevectors."]}, "run_times": {"this_property": ["Drawing of randomly displaced supercells: 2 s on 4 vCPUs (AMD EPYC).", "r²SCAN+rVV10 single point, 122 runs: from 8 s (36 atoms, 2×2×2 k-mesh) to 82 s (60 atoms, 12 k-points) on 16 vCPUs, summing to 42 min.", "r²SCAN DFPT permittivity and Born charges with their ground state (12 atoms, 36 k-points, further k-points of its own for the field's response): 38 s on 16 vCPUs (Intel Xeon).", "phono3py and FourPhonon, phonon Boltzmann transport with three-phonon scattering and randomly sampled four-phonon processes, after a fit of force constants to given forces (12 atoms, 810 three-phonon q-points): 7.5 min on 16 vCPUs (AMD EPYC).", "Together these used 13 vCPU-hours."]}}